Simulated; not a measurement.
{"formula": "MnSi", "space_group": "P2_13", "property": "relaxed structure and ground state", "method": {"name": "PBE", "program": "dft", "in_general": "The crystal is relaxed with density functional theory in a plane-wave PAW code, using PBE, a GGA functional, with spin. DFT starts from a learned potential's guess (PET-MAD or PET-OMat) where that lies near the starting structure, and from the starting structure too where the guess goes far. A few collinear magnetic orders are tried wherever a moment survives, and the relaxation keeps the starting symmetry unless such an order lowers it. All this is at 0 K, for perfectly ordered crystals, without zero-point energy, spin–orbit coupling, a Hubbard U or long-range dispersion forces."}, "values": {"volume_Å3_per_atom": 11.53, "density_g_per_cm3": 5.98, "formation_energy_eV_per_atom": -0.451, "band_gap_eV": 0.0, "magnetic_order": "ferromagnetic", "net_spin_moment_μB_per_formula_unit": 0.98, "largest_atomic_spin_moment_μB": 0.99}, "structure": {"cell": {"a": 4.518}, "sites": [["Mn", "4a", 0.1136, 0.1136, 0.1136], ["Si", "4a", 0.4049, 0.4049, 0.4049]], "relaxed_in": "PBE", "starting_structure": "a measured one from the Crystallography Open Database", "before_relaxation": {"space_group": "P2_13", "cell": {"a": 4.556}, "sites": [["Mn", "4a", 0.1119, 0.1119, 0.1119], ["Si", "4a", 0.4038, 0.4038, 0.4038]]}}, "measured": ["Measured at an unlisted temperature: a = 4.556 Å (Jørgensen and Rasmussen, Powder Diffraction, 1991; COD 9013972). The relaxed volume is 2.5% smaller. In the measured cell, the relaxed fractional coordinates put every atom within 0.02 Å of its measured place."], "notes_on_the_results": {"notes": ["Relaxed MnSi: space group P2_13, 8 atoms in the primitive cell, 11.53 Å³ per atom, 5.98 g/cm³", "Neighbours: Mn has 7 Si (1 at 2.28, 3 at 2.37 and 3 at 2.53 Å) and 6 Mn at 2.77 Å. Si has 7 Mn (1 at 2.28, 3 at 2.37 and 3 at 2.53 Å). The shortest Si–Si distance is 2.79 Å.", "Formation energy: −0.451 eV per atom, from α-Mn (space group I-43m, taken as ferrimagnetic, unlike the real metal) and Si (space group Fd-3m).", "Magnetism: ferromagnetic, with a net moment of 0.98 μB per formula unit (μ₀M = 0.496 T). The moments within atomic spheres, whose radii are about 0.4 of each atom's shortest bond and so grow with it, are Mn 0.99, Si −0.04 μB.", "This is the lowest state found from 14 collinear starts. On the structure relaxed from parallel spins, rougher runs with fewer k-points give the states these energies in meV per Mn, by the share of Mn–Mn pairs that are opposed: parallel, 0; 1/3 at 2.77 Å, 2/3 at 4.12 Å and 2/3 at 4.34 Å, +29; 1/3 at 2.77 Å, 1/3 at 4.12 Å and 2/3 at 4.34 Å (0.5 to 1.1 μB on Mn), +31; 1/3 at 2.77 Å, 2/3 at 4.12 Å and 1/3 at 4.34 Å, +32. With each relaxed and with the full k-points, the best other state lies 27 meV per Mn higher. The list leaves out further states, from +36 up.", "Band gap (PBE): none, so it is a metal. The density of states at the Fermi level, averaged over about 0.1 eV, is 0.55 per eV per atom. Its spin polarisation is 65%, in favour of the minority spin. It is on the verge of being a half-metal, and isn't counted as one: the majority spin has a gap of 0.27 eV, with the Fermi level within 0.05 eV of its lower edge."]}, "run_times": {"this_calculation": ["PBE single point, 9 runs: from 4 s (8 atoms, 5×5×5 k-mesh, spin-polarised) to 47 s (16 atoms, 6×6×6 k-mesh, spin-polarised, light settings) on 4 vCPUs, summing to 2.9 min.", "PBE single point, 14 runs (16 atoms, spin-polarised): from 9 s (6×6×6 k-mesh, light settings) to 4.4 min (216 k-points, light settings) on 16 vCPUs, summing to 12 min.", "PBE relaxation, 2 runs (8 atoms, 432 k-points, spin-polarised): 23 s (4 steps) and 67 s (7 steps) on 4 vCPUs (AMD EPYC).", "PBE relaxation, 4 runs (16 atoms, spin-polarised): from 35 s (6×6×6 k-mesh, 5 steps) to 80 s (180 k-points, 8 steps) on 16 vCPUs (AMD EPYC), summing to 3.6 min.", "PBE single point with band energies, 2 runs (8 atoms, 1,024 k-points, spin-polarised): 44 s (bands at 46 k-points) and 65 s (bands at 162 k-points) on 4 vCPUs (Intel Xeon).", "Together these used 4.6 vCPU-hours."]}}